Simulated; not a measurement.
{"material": "amorphous SiO₂/largely crystalline HfO₂ with an oxide layer of Pm", "family": "dipole layers between amorphous silica and largely crystalline hafnia", "design": {"dopant": "Pm", "codopant": null, "share": 50}, "added_cations_1e14_per_cm2": {"Pm": 7.26}, "method": "Learned potentials made this structure. NEP89 quenched the two films, and PET-MAD relaxed them, and then, with every mass set to 25 u, melted the middle of the stack at 5000 K, held it at 3200 K for 4.5 ps, cooled it to 1400 K in 9 ps and then to 100 K, and relaxed it. r²SCAN in our DFT code at 500 eV (PAW, Γ point, dipole correction) then relaxed it for up to 12 steps, towards 0.12 eV/Å. Atoms tagged 0 stayed where the potentials put them, and those tagged 2 moved as one body. The undoped stacks' and crystalline oxides' values were calculated beforehand in our DFT code, with the same PAW files. A threshold shift is the vacuum step of a blank, which is the same stack with a layer of HfO₂, less this stack's. The learned potential is poor for open 4f shells, so it melted La in place of Pm, and only the DFT relaxation tells the two apart. There Pm is trivalent, with its 4f electrons held in the core, so their levels are left out of the gap.", "check_against_measurements": "This method missed its check: for six elements, differences between mean shifts were 0.32 V off, where 0.25 was allowed and predicting no change gives 0.44. That supports a large change's direction, and not its size. The other quantities are unchecked. No measured shift was compared for Pm.", "limits": "There is no silicon channel, gate metal or fixed charge, and the layer was put at the interface by hand. The potentials have no explicit long-range electrostatics. PET-MAD's energies favour large dipoles more than r²SCAN's do, so it probably exaggerates differences between layers. The slab's free faces can set its gap. The melt's height is fixed by an assumed volume for each oxide, which the added thickness mostly repeats.", "note": "This is one small glass. Its step scatters from glass to glass by 0.6 to 1.2 V, depending on the layer, so only the mean of many is a prediction. A state's shares are as our DFT code divides it among the atoms, and another division would give other shares.", "caution": "Some of these results are doubtful; see the notes after them.", "zero_of_the_shifts": "The blank only adds HfO₂ to HfO₂, which should shift nothing, yet its vacuum step lies 0.26 ± 0.05 V from that of the stack with no layer, for an unknown cause. So the zero of these shifts is unsure by about that much, and those from the blank were mostly more negative than the measured ones.", "threshold_shift_of_all_cells_V": {"mean": -0.532, "standard_error": 0.08, "cells": 127, "mean_from_the_stack_with_no_layer": -0.267}, "r2SCAN": {"vacuum_step_hafnia_less_silica_eV": -1.388, "slab_gap_eV": 4.297, "highest_filled_state_shares": {"O": 0.93, "Si": 0.0, "Hf": 0.04, "Pm": 0.02}, "lowest_empty_state_shares": {"O": 0.47, "Si": 0.0, "Hf": 0.43, "Pm": 0.1}, "threshold_shift_V": -0.389, "largest_force_left_eV_per_angstrom": 0.958, "dopants": {"Pm": {"effective_coordination_number": 5.82, "oxygen_bond_angstrom": 2.381, "share_of_its_oxygens_on_Si": 0.29, "share_of_its_oxygens_on_Hf": 0.79}}, "Si_O_Si_bridges": 42, "oxygens_on_one_Si": 12, "O_O_bonds": 0}, "structure_from_the_learned_potentials": {"cell_angstrom": [10.5, 10.5, 30.0], "elements": "O O Si O Si Si Si O O O O Si O O O O O O O Si O Si O Si O Si Si O O Si O Si O O O O O Si O O Si O Si Si O O Si O O O O Si Si O O O Si O Si O O O O O O O O Si O Si Si O O O O O Hf O O Hf Hf Hf O O Hf O O O O O Hf O O Hf Hf Hf Hf O O O O O Hf O Hf O O O Hf O O O O O O O Hf Hf Hf Hf Hf O Hf Hf O O O O O O Hf O O Hf O O O Hf O O Hf O O O O O O Pm O Pm O O O Pm O O Pm Pm O Pm O Pm O Pm", "tags": "10101110010010010110101010010010010000111011101000000100111001110110001011212111111121122221121212111121122121122222111111212111111121111221111111111111111111111111", "positions_angstrom": [[3.562, 1.291, 10.158], [4.858, 1.587, 7.749], [5.083, 6.938, 9.583], [4.294, 5.002, 6.828], [0.727, 4.916, 11.418], [3.516, 0.64, 11.665], [3.12, 3.998, 14.32], [9.667, 4.363, 6.232], [8.791, 8.791, 8.375], [3.684, 4.514, 12.891], [9.619, 6.216, 7.895], [8.195, 3.984, 6.853], [4.623, 5.841, 10.684], [8.882, 0.385, 5.281], [7.023, 5.058, 6.497], [10.193, 4.492, 10.249], [2.601, 3.229, 6.016], [1.892, 0.603, 12.143], [8.24, 2.704, 10.769], [2.325, 1.642, 6.117], [4.591, 6.514, 15.694], [7.65, 1.052, 6.127], [0.055, 9.024, 12.345], [9.894, 7.629, 8.632], [3.841, 9.491, 11.636], [5.708, 5.776, 7.085], [1.197, 8.036, 6.356], [8.573, 7.274, 12.186], [0.794, 8.129, 7.953], [0.125, 5.529, 6.802], [3.308, 7.033, 12.523], [8.999, 10.402, 8.381], [2.305, 1.253, 7.72], [1.21, 9.047, 18.23], [0.942, 1.291, 5.374], [7.701, 0.554, 7.679], [5.988, 5.991, 8.672], [3.509, 1.893, 8.627], [9.63, 1.374, 12.489], [5.942, 8.125, 10.177], [3.458, 5.639, 11.731], [0.524, 9.231, 5.504], [3.569, 8.537, 12.942], [1.125, 9.995, 13.095], [0.37, 6.256, 12.318], [8.339, 3.732, 8.45], [7.773, 5.776, 12.246], [3.242, 3.494, 8.636], [4.696, 9.592, 7.193], [5.389, 7.23, 6.423], [7.774, 2.646, 6.074], [4.857, 0.524, 6.492], [4.173, 8.086, 7.1], [7.323, 0.449, 11.744], [3.883, 7.493, 8.594], [3.593, 0.827, 5.508], [8.636, 4.054, 10.004], [2.4, 2.545, 14.352], [10.12, 7.574, 11.785], [1.544, 5.079, 7.462], [6.196, 0.616, 5.593], [7.884, 9.478, 14.174], [4.52, 1.207, 12.781], [10.194, 7.535, 10.194], [0.556, 6.672, 5.735], [9.231, 0.406, 9.908], [2.175, 5.278, 10.821], [10.387, 0.167, 5.861], [2.803, 8.039, 6.24], [2.924, 4.26, 7.231], [8.643, 1.204, 11.21], [10.269, 0.291, 7.471], [4.896, 2.8, 21.174], [8.276, 0.957, 21.95], [5.887, 4.546, 22.895], [0.421, 4.066, 17.988], [1.612, 6.292, 23.872], [5.326, 5.225, 17.994], [0.127, 6.845, 20.205], [1.975, 6.38, 19.815], [7.012, 6.455, 17.991], [0.43, 2.346, 13.702], [7.723, 4.3, 17.899], [8.346, 8.047, 21.862], [9.297, 1.043, 23.65], [2.534, 2.775, 22.106], [7.581, 1.085, 18.316], [5.885, 1.045, 22.903], [8.083, 2.793, 23.997], [2.941, 8.044, 23.834], [6.775, 6.298, 22.277], [7.194, 2.577, 15.376], [9.484, 10.475, 16.574], [1.612, 9.789, 23.876], [3.91, 8.033, 22.019], [6.775, 2.794, 22.278], [1.691, 2.698, 18.832], [8.081, 6.287, 23.993], [7.37, 6.53, 20.09], [4.431, 3.766, 15.309], [1.478, 1.294, 17.258], [10.181, 3.389, 15.155], [9.299, 4.544, 23.637], [0.686, 0.312, 14.433], [0.902, 9.782, 16.462], [2.937, 1.041, 23.823], [10.36, 2.785, 22.934], [10.339, 8.118, 15.802], [6.775, 9.795, 22.281], [8.272, 4.651, 21.923], [4.829, 6.275, 21.382], [8.08, 9.789, 24.003], [10.359, 6.291, 22.937], [10.359, 9.789, 22.945], [5.884, 8.045, 22.904], [0.572, 4.538, 24.71], [3.765, 4.509, 21.958], [3.785, 1.076, 21.964], [6.263, 9.929, 18.362], [8.704, 0.934, 19.984], [3.642, 5.188, 16.886], [6.258, 9.854, 16.218], [9.297, 8.044, 23.646], [8.952, 7.979, 19.81], [2.939, 4.545, 23.822], [7.961, 8.628, 18.069], [2.496, 1.071, 20.001], [2.343, 9.833, 22.002], [7.235, 9.799, 20.241], [7.513, 2.724, 20.366], [4.722, 8.457, 16.023], [4.804, 9.81, 21.416], [0.572, 1.044, 24.719], [8.401, 8.819, 15.935], [8.355, 4.777, 13.343], [2.242, 5.04, 15.233], [10.223, 2.133, 19.509], [1.611, 2.79, 23.87], [0.571, 8.038, 24.717], [10.021, 9.802, 20.128], [1.582, 9.795, 20.003], [2.206, 6.235, 17.79], [9.133, 6.455, 18.239], [2.539, 4.437, 20.082], [7.779, 5.24, 10.712], [6.361, 6.29, 12.838], [3.344, 3.258, 17.728], [5.784, 2.988, 18.786], [2.414, 6.28, 21.981], [3.579, 1.42, 16.228], [5.416, 8.071, 17.939], [2.87, 8.149, 20.163], [4.85, 8.762, 13.925], [0.158, 5.718, 16.323], [7.475, 6.896, 16.023], [2.228, 8.981, 13.699], [6.634, 8.711, 12.137], [9.216, 4.556, 19.744], [3.086, 9.576, 16.203], [9.063, 2.312, 16.804], [0.902, 3.728, 12.448], [6.578, 4.945, 14.837], [4.896, 0.867, 18.177], [6.634, 0.952, 13.975]]}, "structure_after_r2SCAN": {"cell_angstrom": [10.5, 10.5, 30.0], "elements": "O O Si O Si Si Si O O O O Si O O O O O O O Si O Si O Si O Si Si O O Si O Si O O O O O Si O O Si O Si Si O O Si O O O O Si Si O O O Si O Si O O O O O O O O Si O Si Si O O O O O Hf O O Hf Hf Hf O O Hf O O O O O Hf O O Hf Hf Hf Hf O O O O O Hf O Hf O O O Hf O O O O O O O Hf Hf Hf Hf Hf O Hf Hf O O O O O O Hf O O Hf O O O Hf O O Hf O O O O O O Pm O Pm O O O Pm O O Pm Pm O Pm O Pm O Pm", "tags": "10101110010010010110101010010010010000111011101000000100111001110110001011212111111121122221121212111121122121122222111111212111111121111221111111111111111111111111", "positions_angstrom": [[3.445, 1.312, 10.132], [4.858, 1.587, 7.749], [5.012, 6.847, 9.61], [4.294, 5.002, 6.828], [0.554, 4.88, 11.426], [3.267, 0.633, 11.585], [2.796, 4.001, 14.244], [9.667, 4.363, 6.232], [8.791, 8.791, 8.375], [3.508, 4.515, 12.865], [9.619, 6.216, 7.895], [8.195, 3.984, 6.853], [4.474, 5.642, 10.567], [8.882, 0.385, 5.281], [7.023, 5.058, 6.497], [10.029, 4.371, 10.3], [2.601, 3.229, 6.016], [1.652, 0.573, 12.067], [7.935, 2.622, 10.696], [2.325, 1.642, 6.117], [3.966, 6.716, 15.692], [7.65, 1.052, 6.127], [-0.162, 9.016, 12.318], [9.894, 7.629, 8.632], [3.59, 9.51, 11.453], [5.708, 5.776, 7.085], [1.197, 8.036, 6.356], [8.368, 7.375, 12.16], [0.794, 8.129, 7.953], [0.125, 5.529, 6.802], [3.11, 7.008, 12.268], [8.999, 10.402, 8.381], [2.305, 1.253, 7.72], [0.159, 8.98, 18.154], [0.942, 1.291, 5.374], [7.701, 0.554, 7.679], [5.988, 5.991, 8.672], [3.509, 1.893, 8.627], [9.411, 1.381, 12.394], [5.757, 7.993, 10.384], [3.297, 5.552, 11.613], [0.524, 9.231, 5.504], [3.364, 8.498, 12.694], [0.937, 9.949, 13.04], [0.146, 6.226, 12.32], [8.339, 3.732, 8.45], [7.655, 5.85, 12.449], [3.242, 3.494, 8.636], [4.696, 9.592, 7.193], [5.389, 7.23, 6.423], [7.774, 2.646, 6.074], [4.857, 0.524, 6.492], [4.173, 8.086, 7.1], [7.067, 0.41, 11.815], [3.883, 7.493, 8.594], [3.593, 0.827, 5.508], [8.463, 3.995, 10.051], [2.159, 2.513, 14.319], [9.936, 7.565, 11.763], [1.544, 5.079, 7.462], [6.196, 0.616, 5.593], [7.115, 9.606, 14.36], [4.196, 1.254, 12.718], [10.135, 7.476, 10.194], [0.556, 6.672, 5.735], [9.079, 0.369, 9.934], [1.974, 5.21, 10.761], [10.387, 0.167, 5.861], [2.803, 8.039, 6.24], [2.924, 4.26, 7.231], [8.364, 1.144, 11.19], [10.269, 0.291, 7.471], [3.933, 3.289, 20.82], [7.29, 1.428, 21.64], [4.911, 5.017, 22.57], [-0.574, 4.331, 17.529], [0.636, 6.763, 23.547], [4.272, 5.594, 18.184], [-0.911, 7.054, 19.938], [0.944, 6.906, 19.368], [5.97, 6.763, 17.774], [0.187, 2.264, 13.613], [6.642, 4.711, 17.498], [7.377, 8.527, 21.541], [8.321, 1.514, 23.325], [1.564, 3.269, 21.788], [6.761, 1.501, 17.939], [4.909, 1.516, 22.577], [7.107, 3.264, 23.672], [1.966, 8.515, 23.508], [5.799, 6.769, 21.952], [6.834, 2.85, 15.065], [8.839, 10.63, 16.271], [0.636, 10.26, 23.55], [2.937, 8.487, 21.71], [5.8, 3.266, 21.952], [0.798, 3.172, 18.648], [7.105, 6.759, 23.667], [6.4, 6.973, 19.819], [3.994, 3.941, 15.392], [0.68, 1.301, 17.288], [9.844, 3.265, 14.988], [8.323, 5.015, 23.312], [0.439, 0.256, 14.345], [0.21, 9.887, 16.401], [1.962, 1.512, 23.498], [9.385, 3.257, 22.609], [9.784, 8.094, 15.565], [5.8, 10.266, 21.955], [7.34, 5.103, 21.566], [3.857, 6.748, 21.087], [7.105, 10.26, 23.678], [9.384, 6.762, 22.611], [9.383, 10.26, 22.62], [4.909, 8.516, 22.579], [-0.404, 5.01, 24.385], [2.775, 5.003, 21.635], [2.819, 1.56, 21.635], [5.432, 10.406, 18.043], [7.78, 1.372, 19.708], [2.867, 5.434, 16.769], [4.791, 10.674, 15.94], [8.321, 8.515, 23.321], [8.055, 8.342, 19.511], [1.964, 5.016, 23.497], [7.158, 9.128, 17.778], [1.56, 1.57, 19.802], [1.324, 10.285, 21.661], [6.272, 10.289, 19.926], [6.58, 3.177, 20.034], [3.937, 8.735, 15.728], [3.816, 10.28, 21.144], [-0.404, 1.515, 24.394], [7.91, 8.747, 15.899], [8.31, 5.248, 13.826], [1.741, 5.076, 14.924], [9.256, 2.594, 19.2], [0.635, 3.262, 23.545], [-0.405, 8.509, 24.392], [9.107, 10.256, 19.853], [0.658, 10.269, 19.684], [1.269, 6.446, 17.373], [8.074, 6.863, 17.998], [1.42, 4.908, 19.714], [7.707, 5.13, 10.985], [6.151, 6.284, 12.861], [2.455, 3.498, 17.526], [4.926, 3.365, 18.522], [1.424, 6.73, 21.625], [2.86, 1.461, 16.317], [4.641, 8.531, 17.607], [1.934, 8.603, 19.868], [4.598, 8.735, 13.717], [-0.393, 5.619, 15.587], [6.641, 7.112, 15.848], [2.067, 8.918, 13.562], [6.494, 8.726, 12.244], [8.226, 4.969, 19.306], [2.266, 9.66, 16.167], [8.491, 2.427, 16.577], [0.767, 3.738, 12.495], [6.082, 5.076, 14.872], [4.058, 1.26, 18.265], [6.061, 1.084, 13.97]]}, "notes_on_the_results": {"known_limit": "Where our DFT code holds a lanthanide's 4f shell in the core, it uses pslibrary's PAW files with an added f projector. That projector was set by agreement with VASP, so a repeat in VASP isn't wholly independent. "}, "run_times": ["melt and quench of 2 cells with the learned potential PET-MAD, 64 runs (164 atoms): 2,072 to 5,028 s each on 4 vCPUs (AMD EPYC, Intel Xeon).", "r²SCAN relaxation in our DFT code, 128 runs (164 atoms): 156 to 1,005 s each on 16 vCPUs (AMD EPYC, Intel Xeon).", "HSE06 single point in our DFT code, 4 runs (164 atoms): 430 to 716 s each on 16 vCPUs (AMD EPYC, Intel Xeon)."]}